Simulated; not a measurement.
{"formula": "Ag5(AsO4)F2", "space_group": "Amm2", "property": "elastic stiffness", "method": {"name": "r²SCAN, from the stresses under small strains with the atoms relaxed, at 0 K", "program": "dft", "known_error": "In our tests of r²SCAN on semiconductors and insulators without moments, the bulk modulus was typically 6% from the measured one (167 crystals), and the shear modulus 4%, mostly too high (57). The strained cells have tetrahedra with Blöchl's correction."}, "notes": ["The remaining notes are on the crystal's structure and ground state.", "r²SCAN puts Cu's and Ag's filled d levels too high, so such a compound's gap is typically 0.8 to 1.5 eV too narrow, and can close."], "caution": "Some of these results are doubtful; see the notes after them.", "structure": {"cell": {"a": 6.999, "b": 8.876, "c": 5.589}, "sites": [["Ag", "2a", 0, 0, 0], ["Ag", "8f", 0.2524, 0.1676, 0.3994], ["As", "2b", 0.5, 0, 0.8868], ["O", "4c", 0.3073, 0, 0.0715], ["O", "4e", 0.5, 0.1576, 0.7152], ["F", "4d", 0, 0.1876, 0.6691]], "relaxed_in": "r²SCAN", "starting_structure": "a calculated one from the Alexandria database"}, "values": {"bulk_modulus_GPa": null, "shear_modulus_GPa": null, "young_modulus_GPa": null, "poisson_ratio": null, "elastically_stable": null, "elastic_constants_GPa": null, "density_g_per_cm3": 6.85}, "ground_state": {"method": "r²SCAN", "program": "dft", "energy_above_hull_meV_per_atom": 24, "magnetic_order": "none"}, "notes_on_the_results": {"notes": ["Two cells with opposite strains lie on average 0.42 meV per atom lower than they would if their stress were linear in the strain, so the stresses give no reliable elastic constants. That happens where a strain of 1 to 3% tips the atoms towards another arrangement.", "A linear fit to the stresses all the same gives, in GPa, C₁₁ = 120, C₁₂ = 55.9, C₁₃ = 66.6, C₂₂ = 65.7, C₂₃ = 53.2, C₃₃ = 89.0, C₄₄ = 13.2, C₅₅ = 6.1, C₆₆ = −13.9 (atoms relaxed under strains of about 2%, x along a and y in the plane of a and b). By those the crystal would be mechanically unstable, but such a fit can't show that it is. These numbers may be far off, and don't count as results."]}, "run_times": {"this_property": ["r²SCAN relaxation in a fixed cell for the elastic constants, 7 runs (12 atoms, 1,690 k-points): from 52 s (3 steps) to 90 s (11 steps) on 16 vCPUs (AMD EPYC), summing to 7.7 min.", "r²SCAN single point for the elastic constants (12 atoms, 1,690 k-points): 28 s on 16 vCPUs (AMD EPYC).", "Together these used 2.2 vCPU-hours."]}}